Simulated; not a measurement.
{"formula": "BaIn2O4", "space_group": "P2_1/c", "property": "point defect", "of": {"defect": "interstitial H"}, "method": {"name": "HSE06 supercell at one k-point, with the atoms relaxed from where r²SCAN left them after a search in PBEsol, and corrected for its size, with r²SCAN's changes of energy in a larger supercell of 224 atoms", "program": "VASP 6.6.1, with our DFT code for the band gap and the permittivities, and pydefect 0.10.1 for the correction", "known_error": "Hydrogen's levels were 0.09 eV from measured ones on average in eight semiconductors; those tests had no larger supercell and no relaxation in the hybrid."}, "notes": ["Charges from +1 to −1 were calculated, in a supercell of 112 atoms whose images lie 11.7 Å apart. There, at one mean-value k-point, away from Γ, VASP relaxed 47 defect structures with PBEsol, and then, with r²SCAN, the best at each charge that the defect held. A relaxation stops, often at its first step in the second functional, once it is predicted to gain under 4 meV more in the first or 8 meV in the second, and that gain is counted. One that runs out of steps may have up to 50 meV left. The size correction (after Kumagai and Oba) uses a static permittivity of 16 to 33 by axis.", "Only its likeliest places were calculated, so a lower one may have been missed. Only the nearest neighbours are listed, so longer bonds may be left out.", "The remaining notes are on the crystal's structure and ground state.", "The gap of an oxide of Zn, Cd, In or tetravalent Sn in r²SCAN is often half the real one."], "caution": "Some of these results are doubtful; see the notes after them.", "values": {"host_band_gap_eV": 2.78, "stable_charges": [1, 0], "transition_levels": [{"charges": "+1/0", "above_valence_band_eV": 2.78, "below_conduction_band_eV": 0.0, "kind": "shallow donor"}]}, "structure": {"cell": {"a": 10.424, "b": 5.847, "c": 14.478, "beta": 110.06}, "sites": [["Ba", "4e", 0.0799, 0.2438, 0.4384], ["Ba", "4e", 0.2461, 0.7436, 0.3092], ["In", "4e", 0.0821, 0.2433, 0.1864], ["In", "4e", 0.2729, 0.7496, 0.5701], ["In", "4e", 0.3784, 0.2457, 0.6929], ["In", "4e", 0.4445, 0.2462, 0.4462], ["O", "4e", 0.0089, 0.0175, 0.2677], ["O", "4e", 0.0914, 0.6948, 0.4463], ["O", "4e", 0.1881, 0.0419, 0.6149], ["O", "4e", 0.2155, 0.5069, 0.6543], ["O", "4e", 0.2833, 0.2025, 0.8168], ["O", "4e", 0.367, 0.5755, 0.9803], ["O", "4e", 0.419, 0.0523, 0.065], ["O", "4e", 0.4614, 0.5958, 0.1917]], "relaxed_in": "r²SCAN", "starting_structure": "a calculated one from the Materials Project"}, "ground_state": {"method": "r²SCAN", "program": "our DFT code", "energy_above_hull_meV_per_atom": 20, "magnetic_order": "none"}, "notes_on_the_results": {"notes": ["VASP then relaxed the perfect cell and three of the defect's structures in HSE06, on the same lattice. The perfect cell's atoms moved by up to 0.03 Å, which gained 0.05 eV, and the defect's structures were given the same moves beforehand. The valence-band top is the perfect cell's highest level, moved by r²SCAN's step from its k-point to the true top. The gap of 2.78 eV is HSE06's by our DFT code on r²SCAN's structure, plus the 0.07 eV by which relaxing widened it at the cell's k-point.", "With r²SCAN, VASP also relaxed the states that are stable or nearly so in a larger supercell, of 224 atoms whose images lie 14.7 Å apart, and corrected them likewise. That changed their energies by +0.02 eV at +1. HSE06 wasn't run in that cell, and its energies at those charges are given the same changes.", "As the Fermi level rises through the gap, the defect's charge goes from +1 to 0. (+1/0) is shallow: no deeper state of its electron was found, and a hydrogen-like model with a calculated band mass of 0.29 free-electron masses binds it by under 0.01 eV. No negative state was found to be stable in the gap (though the crossing (+1/−1) lies only 0.34 eV inside the conduction band).", "Counting from the valence-band top, the study from r²SCAN's energies, in HSE06's gap of 2.71 eV on r²SCAN's structure, has (+1/0) shallow, under 0.01 eV from the conduction-band bottom by a hydrogen-like model.", "At a charge of +1, it has 1 O at 0.97 Å.", "At a charge of −1 it can rearrange, but the best such structure that was found misses being stable by 0.69 eV where it comes nearest: it has 1 In at 1.75 Å and 1 Ba at 2.60 Å, and one O atom has moved 0.9 Å away from it.", "In HSE06 some of the charge is in a band at a charge of 0, so that state is left out.", "The defect's own relaxation in HSE06 gained 0.03 eV at +1 and 0.04 eV at −1.", "From H₂ gas at 1000 K and 1 bar, whatever else that would form, H⁺ costs −1.83 eV with the Fermi level at the valence-band top.", "These further numbers aren't settled. A state at a charge of 0 isn't counted, since some of the charge is in a band. If it is counted, then by HSE06's own states, at +1, 0 and −1, (+1/0) lies 0.44 eV inside the conduction band. The energy of so spread an electron depends on the cell. At its one k-point, the perfect crystal's lowest empty level lies 0.63 eV above the conduction-band bottom, and the electron gains up to 0.08 eV by exchange with itself.", "A shallow level's depth isn't the hybrid's own, since the model takes its mass and permittivity from the study in r²SCAN. HSE06 often makes so wide a gap too narrow, by a few tenths of an eV or, in the widest, by over 2 eV, so levels may lie further from one edge or both than is given, and one just inside the true gap may be missed.", "The remaining notes are on the crystal's structure and ground state.", "The crystal lies 20 meV per atom above another structure of this formula, one from OQMD in space group P2_1/m."]}, "run_times": {"this_property": ["Our DFT code, r²SCAN single point (56 atoms, 12 k-points): 59 s on 4 vCPUs (Intel Xeon Platinum 8124M).", "Our DFT code, HSE06 single point with band energies (56 atoms, 12 k-points, bands at 7 k-points): 13 min on 32 vCPUs (Intel Xeon).", "Our DFT code, r²SCAN single point with band energies (56 atoms, 30 k-points, bands at 4 k-points): 38 s on 4 vCPUs (Intel Xeon 6975P-C).", "Our DFT code, r²SCAN DFPT Γ-point phonons, permittivity and Born charges with their ground state (56 atoms, 18 k-points, further k-points of its own for the field's response): 10 min on 16 vCPUs (AMD EPYC).", "pydefect, finite-size charge corrections, 48 runs: 2 to 4 s each on 4 vCPUs, summing to 2.2 min.", "Its runs, timed or not, include those on the perfect crystal, and the semilocal search for the defect's structures."]}}